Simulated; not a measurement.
{"formula": "Ni2PdSe4", "space_group": "P-1", "property": "plasma frequency and Fermi velocity", "method": {"name": "r²SCAN", "program": "The DFT code and BoltzTraP2 26.3.1", "known_error": "In our tests on 28 metals, its plasma frequencies missed the measured ones by 13% in the median and were mostly too high, most of all in the magnets Fe and FeSn, at 1.7 and 2.6 times the measured."}, "notes": ["BoltzTraP2 interpolated the bands from 842 irreducible k-points. The sums over the Fermi surface are at 300 K, without spin–orbit coupling. The plasma frequency is Drude's, unscreened. All electrons are taken to have one mean free path λ, which isn't calculated. Correlations that make electrons heavier are left out."], "values": {"plasma_frequency_eV": 3.28, "rms_fermi_velocity_1e5_m_per_s": 3.73, "resistivity_times_mean_free_path_1e-16_ohm_m2": 18.3, "lowest_plasma_frequency_eV": 2.93, "highest_plasma_frequency_eV": 3.53, "resistivity_times_mean_free_path_along_best_axis_1e-16_ohm_m2": 15.9, "resistivity_times_mean_free_path_along_worst_axis_1e-16_ohm_m2": 21.8}, "structure": {"cell": {"a": 3.921, "b": 5.986, "c": 6.141, "alpha": 65.45, "beta": 78.53, "gamma": 84.56}, "sites": [["Ni", "2i", 0.3611, 0.3135, 0.4505], ["Pd", "1a", 0, 0, 0], ["Se", "2i", 0.0989, 0.4632, 0.7406], ["Se", "2i", 0.4233, 0.0433, 0.2555]], "relaxed_in": "r²SCAN", "starting_structure": "a calculated one from the Alexandria database"}, "ground_state": {"method": "r²SCAN", "program": "dft", "energy_above_hull_meV_per_atom": 39, "magnetic_order": "none"}, "notes_on_the_results": {"notes": ["The plasma frequency is 3.53 eV at 6° from [011], 3.35 at 28° from the normal to the bc plane and 2.93 at 7° from [1−11], with a root mean square of 3.28. On their own k-mesh, these sums have 0.54 states per eV and atom at the Fermi level.", "The resistivity times λ is 15.9 × 10⁻¹⁶ Ω m² at 9° from [1−1−1], 17.9 at 25° from [110] and 21.8 at 3° from [1−11], with a harmonic mean of 18.3."]}, "run_times": {"this_property": ["r²SCAN single point with band energies, 3 runs (7 atoms, 360 k-points): from 16 s (bands at 295 k-points) to 17 s (bands at 320 k-points) on 16 vCPUs (AMD EPYC), summing to 50 s.", "BoltzTraP2, band interpolation and Boltzmann transport, 2 runs (7 atoms, 6 bands): 3 s (295 irreducible k-points) and 4 s (842 irreducible k-points) on 4 vCPUs (Intel Xeon).", "Together these used 14 vCPU-minutes."]}}